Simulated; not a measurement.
{"formula": "Sr2MgGe2O7", "space_group": "P-42_1m", "property": "point defect", "of": {"defect": "interstitial H"}, "method": {"name": "HSE06 supercell at one k-point, with the atoms held where r²SCAN left them after a search in PBEsol, and corrected for its size", "program": "VASP 6.6.1, with our DFT code for the band gap and the permittivities, and pydefect 0.10.1 for the correction", "known_error": "Hydrogen's levels were 0.09 eV from measured ones on average in eight semiconductors, though in wide gaps it came out deep where a shallow state is also seen."}, "notes": ["Charges from +1 to −1 were calculated, in a supercell of 48 atoms whose images lie 9.8 Å apart. There, at one mean-value k-point, away from Γ, VASP relaxed eleven defect structures with PBEsol, and then, with r²SCAN, the best at each charge that the defect held. A relaxation stops, often at its first step in the second functional, once it is predicted to gain under 4 meV more in the first or 8 meV in the second, and that gain is counted. One that runs out of steps may have up to 50 meV left. The size correction (after Kumagai and Oba) uses a static permittivity of 7.1 to 9.6 by axis.", "Only its likeliest places were calculated, so a lower one may have been missed. Only the nearest neighbours are listed, so longer bonds may be left out.", "The remaining notes are on the crystal's structure and ground state.", "The gap in r²SCAN is typically 20 to 30% too narrow, by our tests."], "caution": "Some of these results are doubtful; see the notes after them.", "structure": {"cell": {"a": 8.175, "c": 5.318}, "sites": [["Sr", "4e", 0.1652, 0.6652, 0.4917], ["Mg", "2a", 0, 0, 0], ["Ge", "4e", 0.3572, 0.8572, 0.0505], ["O", "2c", 0, 0.5, 0.817], ["O", "4e", 0.3615, 0.8615, 0.7261], ["O", "8f", 0.0816, 0.1783, 0.7949]], "relaxed_in": "r²SCAN", "starting_structure": "a calculated one from the Materials Project"}, "values": {"host_band_gap_eV": 5.49, "stable_charges": null, "transition_levels": [{"charges": "+1/-1", "above_valence_band_eV": null, "below_conduction_band_eV": null}]}, "ground_state": {"method": "r²SCAN", "program": "our DFT code", "energy_above_hull_meV_per_atom": 0, "magnetic_order": "none"}, "notes_on_the_results": {"notes": ["VASP then ran HSE06 on four of the defect's structures and on the perfect cell, with the atoms held. Those are the states that were stable in r²SCAN or might become so, and the hybrid hasn't tested any other charge. The valence-band top is the perfect cell's highest level, moved by r²SCAN's step from its k-point to the true top, and the gap of 5.5 eV is HSE06's by our DFT code.", "As the Fermi level rises through the gap, the defect's charge seems to go from +1 to −1. (+1/−1) isn't settled: at a charge of 0, the study in r²SCAN, with self-interaction taken out, traps its electron, and the hybrid binds it less than that study does, and by under 0.6 eV if at all, on a structure from that study. Whatever that state's energy, the charges +1 and −1 cross 4.15 eV above the valence-band top and 1.34 eV below the conduction-band bottom, so the donor level is at least that deep. The charge of −1 may not be stable at all, since the state at a charge of 0 may lie lower.", "Counting from the valence-band top, the study from r²SCAN's energies, in the same gap, has (+1/−1) at 4.01 eV.", "At a charge of +1, it has 1 O at 1.01 Å. At a charge of −1, it has 1 Ge at 1.71 Å and 1 Sr at 2.49 Å.", "At a charge of −1 at least one starting structure didn't settle, or rearranged the whole cell, and is left out.", "These further numbers aren't settled. A state at a charge of 0 isn't counted, since a carrier is bound less than in r²SCAN with its self-interaction taken out. If it is counted, then by HSE06's own states, at +1, 0 and −1, the metastable (+1/0) lies 0.54 eV below the conduction-band bottom.", "HSE06 often makes so wide a gap too narrow, by a few tenths of an eV or, in the widest, by over 2 eV, so levels may lie further from one edge or both than is given, and one just inside the true gap may be missed."]}, "run_times": {"this_property": ["Our DFT code, r²SCAN single point (24 atoms, 24 k-points): 16 s on 4 vCPUs (AMD EPYC).", "Our DFT code, HSE06 single point with band energies (24 atoms, 16 k-points, bands at 2 k-points): 69 s on 16 vCPUs (AMD EPYC).", "Our DFT code, r²SCAN single point with band energies (24 atoms, 54 k-points, bands at 4 k-points): 33 s on 4 vCPUs (AMD EPYC).", "Our DFT code, r²SCAN DFPT Γ-point phonons, permittivity and Born charges with their ground state (24 atoms, 24 k-points, further k-points of its own for the field's response): 78 s on 16 vCPUs (AMD EPYC).", "pydefect, finite-size charge corrections, 17 runs: 2 to 3 s each on 4 vCPUs (AMD EPYC), summing to 39 s.", "Its runs, timed or not, include those on the perfect crystal, and the semilocal search for the defect's structures."]}}